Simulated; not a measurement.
{"formula": "ZnCr2O7", "space_group": "P2_1", "property": "relaxed structure and formation energy", "method": {"name": "r²SCAN", "program": "dft", "known_error": "On oxides and halides in our tests, it missed measured formation enthalpies by 0.07 eV per atom and volumes by 1% on average. Its competing phases and elements may have used any of our builds. Put on one zero, their energies agreed within 0.13 meV per atom in nine of ten, but about one magnetic run in fifty ended in another state."}, "notes": ["DFT took every step of the relaxation. No distortion of lower symmetry was looked for, except any that an order of spins or orbitals brings, so the crystal may be unstable against one.", "The hull is built from a list of measured and predicted phases of these elements, in the same method. Most of those were relaxed by a learned potential and then loosely by DFT, which in a few left the potential's cell as it was.", "In our tests the cohesive energies of 22 transition metals missed by 0.4 eV per atom on average, and a compound carries its elements' errors in proportion.", "A label such as Cr1 counts that element's sites, in the structure's order.", "The formation energy is relative to hcp Zn, antiferromagnetic bcc Cr and O₂ molecules.", "In a chromate or an alkali metal's vanadate, the gap in r²SCAN can be too wide, as four were by 15 to 23% in our tests."], "caution": "Some of these results are doubtful; see the notes after them.", "values": {"formation_energy_eV_per_atom": -1.683, "energy_above_hull_meV_per_atom": 52, "cohesive_energy_eV_per_atom": 4.52, "band_gap_eV": 2.69, "gap_is_direct": false, "least_direct_gap_eV": 2.72, "density_g_per_cm3": 2.87, "volume_Å3_per_atom": 16.26, "magnetic_order": "none", "dimensions_of_bonding": 3, "is_polar": true, "nearest_neighbours_Å": {"Cr–O": 1.56, "Zn–O": 1.92}, "neighbours": {"Zn": "4 O (2 at 1.92, 1 at 1.93 and 1 at 1.94 Å) [ZnO₄ tetrahedron, angles 101 to 122°]", "Cr1 and Cr2": "4 O at 1.56 to 1.75 Å [CrO₄ tetrahedron, uneven bonds]", "O1, O2, O4 and O7": "1 Cr at 1.62 to 1.64 Å and 1 Zn at 1.92 to 1.94 Å (Cr–O–Zn 128 to 167°)", "O3 and O6": "1 Cr at 1.56 to 1.57 Å", "O5": "2 Cr at 1.75 Å (133° apart)"}, "shortest_distances_of_other_pairs_Å": {"Zn–Cr": 3.2, "Cr–Cr": 3.21}, "lowest_mixture_of_other_formulas": [{"formula": "ZnCrO4", "space_group": "Cmcm", "share_of_atoms": 0.6, "formation_energy_eV_per_atom": -1.774, "structure_is_from": "the Materials Project"}, {"formula": "Cr5O12", "space_group": "Pbcn", "share_of_atoms": 0.34, "formation_energy_eV_per_atom": -1.969, "structure_is_from": "the Materials Project"}, {"formula": "O2", "space_group": "C2/m", "share_of_atoms": 0.06, "formation_energy_eV_per_atom": -0.028, "structure_is_from": "the Materials Project"}], "energy_above_that_mixture_meV_per_atom": 52}, "structure": {"cell": {"a": 6.043, "b": 7.591, "c": 7.346, "beta": 105.21}, "sites": [["Zn", "2a", 0.0125, 0, 0.1474], ["Cr", "2a", 0.0626, 0.4413, 0.3099], ["Cr", "2a", 0.4406, 0.4923, 0.7054], ["O", "2a", 0.031, 0.5571, 0.1162], ["O", "2a", 0.2549, 0.3974, 0.8019], ["O", "2a", 0.1211, 0.9985, 0.585], ["O", "2a", 0.0354, 0.2328, 0.2599], ["O", "2a", 0.3354, 0.4805, 0.46], ["O", "2a", 0.4687, 0.6909, 0.7633], ["O", "2a", 0.3096, 0.893, 0.2301]], "relaxed_in": "r²SCAN", "before_relaxation": {"source": "a calculated one from the Materials Project", "space_group": "P2_1", "cell": {"a": 6.197, "b": 7.092, "c": 7.621, "beta": 108.46}, "sites": [["Zn", "2a", 0.1172, 0, 0.1634], ["Cr", "2a", 0.0991, 0.4786, 0.2889], ["Cr", "2a", 0.3483, 0.5224, 0.7173], ["O", "2a", 0.0558, 0.5912, 0.0868], ["O", "2a", 0.1215, 0.4079, 0.7364], ["O", "2a", 0.1377, 0.9656, 0.6707], ["O", "2a", 0.1926, 0.2629, 0.2738], ["O", "2a", 0.2862, 0.5997, 0.4832], ["O", "2a", 0.4009, 0.6998, 0.8508], ["O", "2a", 0.4199, 0.8852, 0.231]]}}, "notes_on_the_results": {"notes": ["In a separate calculation of its elastic constants at 0 K, a strain lowered the structure's energy, so it came out mechanically unstable. These values are for it undistorted.", "The crystal's relaxation moved far from the starting structure.", "Through its 4 O, Zn shares corners with 4 Cr. Through its 4 O, each Cr shares corners with 2 Zn and 1 Cr (Cr–O–Cr 133°).", "Started from a learned potential's guess instead, DFT relaxes the crystal into another form, which isn't clearly lower.", "Another structure of this formula, one from the Materials Project in space group P2_1 too, is level with the crystal, and has nearly the same volume.", "No moments survive from a start with parallel spins.", "The band gap is indirect, from the zone-boundary point k = (0.5, 0, −0.5) to a point near k = (0.08, 0, 0.31). The least direct gap lies at a point near k = (0.12, 0, 0.32). Here k is in the reciprocal axes of the conventional cell."]}, "run_times": {"relaxation_and_ground_state": ["The learned potential PET-OMat, first guess at the structure, which DFT may not use (20 atoms): 15 s on 4 vCPUs (Intel Xeon).", "r²SCAN single point, 2 runs (20 atoms, spin-polarised): 25 s (30 k-points) and 26 s (24 k-points) on 4 vCPUs (AMD EPYC).", "r²SCAN single point, 2 runs (20 atoms): 15 s (126 k-points) and 15 s (120 k-points) on 16 vCPUs (AMD EPYC).", "r²SCAN relaxation, 5 runs (20 atoms): from 5 s (24 k-points, 2 steps) to 27 s (24 k-points, 16 steps) on 16 vCPUs (AMD EPYC), summing to 73 s.", "r²SCAN single point with band energies, 2 runs (20 atoms, 36 k-points): 12 s (bands at 23 k-points) and 14 s (bands at 77 k-points) on 16 vCPUs (AMD EPYC).", "r²SCAN single point with band energies (20 atoms, 36 k-points, bands at 10 k-points): 15 s on 4 vCPUs (AMD EPYC).", "Together these used 40 vCPU-minutes."]}}